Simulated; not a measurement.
{"formula": "La0.75Gd1.25O3", "space_group": "P-3m1", "property": "random alloy", "of": {"alloy": "(La1-xGdx)2O3", "x": 0.625}, "method": {"name": "r²SCAN on a special quasirandom cell of 60 atoms, at 0 K and without the entropy of mixing; the gap is HSE06's without spin–orbit coupling, from that cell's highest filled level to its lowest empty one", "program": "The DFT code, and icet 4.0 for the arrangement"}, "notes": ["The gap is that of one small arrangement, whose outermost levels may lie on a few atoms, so it can differ in a larger cell.", "r²SCAN can choose the wrong magnetic order for an end member, or give one to a crystal that really has none.", "The distances are means over each shared site's 7 nearest atoms."], "values": {"band_gap_eV": 5.42, "mixing_energy_meV_per_atom": 12.9, "interaction_parameter_eV_per_shared_site": 0.137, "formation_energy_eV_per_atom": -3.675, "net_spin_moment_μB_per_atom": null, "mean_sizes_of_spin_moments_in_atomic_spheres_μB": {"Gd": 6.84}, "density_g_per_cm3": 7.7, "volume_Å3_per_atom": 15.04, "volume_above_vegards_law_percent": 0.2, "mean_nearest_neighbour_distances_Å": {"La–O": 2.5, "Gd–O": 2.43}}, "structure": {"cell": {"a": 3.809, "c": 5.984}, "sites": [[{"La": 0.375, "Gd": 0.625}, "2d", "1/3", "2/3", 0.2475], ["O", "1a", 0, 0, 0], ["O", "2d", "1/3", "2/3", 0.6463]], "relaxed_in": "r²SCAN", "starting_structure": "one between the relaxed La2O3 and Gd2O3, both begun in the structure of La2O3, which is a calculated one from the Materials Project"}, "ground_state": {"method": "r²SCAN", "program": "dft", "energy_above_hull_meV_per_atom": 32}, "notes_on_the_results": {"notes": ["Among measured and predicted phases the hull is of Gd2O3 (Ia-3) and La2O3 (P-3m1), and lies 19 meV per atom below the end members in this structure, from which the mixing energy is taken.", "The cell's spins were started in the antiferromagnetic order that was found for Gd2O3. No other start was tried, so a lower state may exist, and a real alloy's spins may be disordered. The mixing energy is taken from each end member's own lowest state, which for La2O3 has no moments.", "The cell's net moment of 0.12 μB per atom doesn't count as a value, since it depends on how this one arrangement shares the atoms between the two directions of spin.", "The structure is the supercell's average, in La2O3's symmetry, and the atoms lie up to 0.18 Å from its sites. A learned potential took the relaxation's first steps, and DFT finished it.", "The formation energy is relative to ferromagnetic hcp Gd, double hcp La and O₂ molecules.", "Another structure of this formula, one built by analogy with a form of Gd₅Y₃O₁₂, in space group I2_12_12_1, lies 18 meV per atom below the crystal. That structure has a formation energy of −3.693 eV per atom and 16.7 Å³ per atom, and is listed with 40 atoms in its primitive cell. On its own mesh of k-points, that structure's gap is 4.1 eV in r²SCAN (a full calculation may find another magnetic order, and a gap that differs by about 1 eV)."], "on_the_method": {"known_error": "In our tests on crystals other than halides to which it gave 4 to 6 eV, HSE06 missed 14 measured band gaps by 0.4 eV on average, nearly always too narrow, and 28 edges of absorption by as much, either way."}}, "run_times": {"this_property": ["r²SCAN single point, 14 runs: from 3 s (5 atoms, 108 k-points, spin-polarised, light settings) to 52 s (10 atoms, 72 k-points, spin-polarised, light settings) on 4 vCPUs, summing to 3.5 min.", "r²SCAN single point, 2 runs (spin-polarised): 11 s (10 atoms, 400 k-points) and 9.0 min (60 atoms, 48 k-points) on 16 vCPUs (AMD EPYC).", "r²SCAN relaxation, 2 runs (5 atoms, 144 k-points): 13 s (spin-polarised, 5 steps) and 19 s (8 steps) on 4 vCPUs.", "r²SCAN relaxation (60 atoms, 12 k-points, spin-polarised, 5 steps): 15 min on 16 vCPUs (AMD EPYC).", "r²SCAN single point with band energies, 4 runs (5 atoms, 144 k-points): from 2 s (bands at 21 k-points) to 4 s (bands at 101 k-points) on 4 vCPUs (AMD EPYC), summing to 12 s.", "r²SCAN single point with band energies, 5 runs (spin-polarised): from 12 s (10 atoms, 400 k-points, bands at 13 k-points) to 31 min (60 atoms, 48 k-points, bands at 77 k-points) on 16 vCPUs (AMD EPYC), summing to 65 min.", "The learned potential PET-OMat, first guess at the structure, which DFT may not use (5 atoms): 7 s on 4 vCPUs (Intel Xeon).", "The learned potential PET-OMat, relaxations of the shaken end members, with the choice of their supercell (60 atoms): 16 s on 4 vCPUs (AMD EPYC).", "icet and the learned potential PET-OMat, search for a special quasirandom structure, and its relaxation to start DFT from (60 atoms): 15 s on 4 vCPUs (AMD EPYC).", "HSE06 single point with band energies (60 atoms, 8 k-points, bands at 3 k-points, spin-polarised): 84 min on 32 vCPUs (Intel Xeon).", "Together these used 69 vCPU-hours.", "Its runs, timed or not, include those on its pure end members."]}}